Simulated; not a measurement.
{"formula": "Co2NiGa3", "space_group": "P4/mmm", "property": "magnetic moments under pressure", "method": {"name": "r²SCAN, from cells of slightly less and more volume with the shape and atoms relaxed, at 0 K", "program": "dft", "known_error": "In our tests of r²SCAN on three strongly magnetic metals, the net moment's fall with pressure was within 12% of the measured one in two of them, but three times too small in YFe₂, and in 29 crystals whose d ln m/d ln V was 1 or more, another meta-GGA found no magnetic order in half, and typically differed by a factor of two in the rest."}, "notes": ["The remaining notes are on the crystal's structure and ground state.", "r²SCAN puts the magnetic metals Cr, Fe and Co too low in energy beside many of their compounds, so one that has been made can seem unstable, most of all where that element is among its competing phases.", "r²SCAN can give a metal moments that are too large, or that the real one lacks, and can choose the wrong order."], "caution": "The crystal's structure or ground state is in some doubt; see the notes after the results.", "values": {"log_moment_slope_with_log_volume": 2.12, "hydrostatic_bulk_modulus_GPa": 177}, "structure": {"cell": {"a": 2.877, "c": 8.557}, "sites": [["Co", "2g", 0, 0, 0.3317], ["Ni", "1a", 0, 0, 0], ["Ga", "1d", 0.5, 0.5, 0.5], ["Ga", "2h", 0.5, 0.5, 0.1683]], "relaxed_in": "r²SCAN", "starting_structure": "a calculated one from the Alexandria database"}, "ground_state": {"method": "r²SCAN", "program": "dft", "energy_above_hull_meV_per_atom": 26, "magnetic_order": "antiferromagnetic"}, "notes_on_the_results": {"notes": ["With 2% less and more volume (steps of 0.02 in ln V), and the shape and atoms relaxed, in the same magnetic order, the pressure changes by +3.71 and −3.36 GPa, which is a bulk modulus of 177 GPa. Each 1% of volume changes a by 0.32% and c by 0.35%.", "The integral of the spin density's size, which is 0.37 μB per atom, changes by −4.17% when squeezed and by +4.31% when stretched, so d ln m/d ln V is 2.12.", "The remaining notes are on the crystal's structure and ground state.", "In its magnetic order, a distortion strains the crystal by up to 1.9%, which is averaged out in the structure that is given."]}, "run_times": {"this_property": ["r²SCAN relaxation in a fixed cell, 6 runs (12 atoms, 576 k-points, spin-polarised): from 13 s (1 step) to 31 s (4 steps) on 16 vCPUs (AMD EPYC), summing to 2.0 min."]}}